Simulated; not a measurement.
{"formula": "CsHoS2", "space_group": "R-3m", "property": "Seebeck coefficient against doping and temperature", "of": {"carriers": "electrons"}, "method": {"name": "Boltzmann equation at a constant relaxation time, on HSE06's bands without spin–orbit coupling, as our own script fitted them to its levels and r²SCAN's", "program": "Our DFT code and BoltzTraP2 26.3.1", "known_error": "In our only tests with gaps over 1 eV in r²SCAN, on three oxides and TiCoSb, whose gaps reach 2.2 eV, it fell short of all 14 measured coefficients, typically by a third. Those tests were with spin–orbit coupling. Our checks add no k-points between the lines that a note describes, so a value can occasionally be off by several times what they show, above all where many bands cross near an edge, as in a supercell."}, "notes": ["Each mass is that of one parabolic band with as many electrons and the same conductivity or Seebeck coefficient.", "The values without an axis are for grains of all orientations side by side.", "While one sign of carrier conducts, the coefficient depends on how the relaxation time changes with energy, and not on its length. The second set of values has scattering in proportion to the density of states, which in doped crystals missed measurements by more, nearly always falling short, and sometimes had the wrong sign.", "The highest power factor is sought among the dopings of 10¹⁷ to 10²¹ per cm³ that give the coefficient the carriers' own sign, and leave the Fermi level within 0.5 eV of the gap.", "Doping only moves the Fermi level in the static crystal's bands, which is crude at 10²¹ per cm³. Phonon drag and polarons are left out, and whether the crystal can be so doped or so heated isn't calculated.", "The remaining notes are on the crystal's structure and ground state.", "Ho is calculated as trivalent, with its 4f electrons held in the core, so their moment and levels are left out. Its PAW file is pslibrary's, regenerated with an added f projector that was set by agreement with VASP.", "The gap in r²SCAN+rVV10 is usually too narrow, but the 4f levels that are left out, above all Pr's and Tb's, can really lie inside a wide gap, and make the real one narrower still."], "caution": "Some of these results are doubtful; see the notes after them.", "values": {"net_doping_per_cm3": [1e+18, 1e+19, 1e+20, 1e+21], "seebeck_coefficient_microvolt_per_K": {"300 K": [-507, -311, -134, -34], "600 K": [-598, -400, -210, -67], "900 K": [-651, -453, -259, -97]}, "seebeck_coefficient_with_scattering_by_density_of_states_microvolt_per_K": {"300 K": [-462, -267, -99, -19], "600 K": [-551, -354, -167, -40], "900 K": [-602, -404, -213, -61]}, "seebeck_coefficient_by_axis_microvolt_per_K": {"a": {"300 K": [-507, -311, -134, -35], "600 K": [-598, -401, -211, -68], "900 K": [-652, -454, -261, -99]}, "c": {"300 K": [-506, -310, -133, -33], "600 K": [-596, -398, -208, -65], "900 K": [-648, -450, -256, -91]}}, "conductivity_over_relaxation_time_1e18_per_ohm_m_s": {"300 K": [0.062, 0.62, 6.1, 56], "600 K": [0.06, 0.6, 6.0, 56], "900 K": [0.059, 0.59, 5.8, 55]}, "conductivity_over_relaxation_time_by_axis_1e18_per_ohm_m_s": {"a": {"300 K": [0.067, 0.67, 6.6, 62], "600 K": [0.066, 0.66, 6.5, 61], "900 K": [0.064, 0.64, 6.4, 60]}, "c": {"300 K": [0.052, 0.52, 5.1, 45], "600 K": [0.05, 0.5, 4.9, 44], "900 K": [0.048, 0.48, 4.8, 43]}}, "fermi_level_above_the_conduction_band_bottom_eV": {"300 K": [-0.09, -0.03, 0.06, 0.31], "600 K": [-0.23, -0.11, 0.03, 0.3], "900 K": [-0.39, -0.21, -0.02, 0.29]}, "conductivity_mass_in_electron_masses": {"300 K": [0.46, 0.46, 0.46, 0.5], "600 K": [0.47, 0.47, 0.47, 0.51], "900 K": [0.48, 0.48, 0.48, 0.52]}, "seebeck_mass_in_electron_masses": {"300 K": [1.1, 1.1, 1.1, 1.2], "600 K": [1.1, 1.1, 1.1, 1.2], "900 K": [1.1, 1.1, 1.1, 1.2]}, "highest_power_factor_over_relaxation_time_1e10_W_per_m_K2_s": {"300 K": 11, "600 K": 30, "900 K": 54}, "doping_at_that_power_factor_per_cm3": {"300 K": 1e+20, "600 K": 3e+20, "900 K": 5e+20}, "seebeck_coefficient_at_that_power_factor_microvolt_per_K": {"300 K": -131, "600 K": -133, "900 K": -136}, "gap_of_these_bands_eV": 2.99}, "structure": {"cell": {"a": 4.032, "c": 24.042}, "sites": [["Cs", "3a", 0, 0, 0], ["Ho", "3b", 0, 0, 0.5], ["S", "6c", 0, 0, 0.2274]], "relaxed_in": "r²SCAN+rVV10", "starting_structure": "a calculated one from the Materials Project"}, "ground_state": {"method": "r²SCAN+rVV10", "program": "our DFT code", "energy_above_hull_meV_per_atom": 0, "magnetic_order_without_4f_moments": "none"}, "notes_on_the_results": {"notes": ["The bands are r²SCAN's, corrected by a fit to HSE06's own levels at 56 k-points. Near the edges the fit misses a point that is left out of it by about 1 meV, on average.", "The bands have a gap of 2.99 eV, against a gap of 2.45 eV in r²SCAN. The 4f electrons of Ho are held in the core. That leaves out their moments, which would scatter the carriers, and their levels, which may lie in the gap and trap them.", "Within 0.3 eV of their bottom, the conduction bands have minima at the zone-boundary point k = (0, 0.5, 1) (3 valleys). Here k is in the reciprocal axes of the conventional cell. Valleys with a barrier of under 15 meV between them count as one. Where two bands cross, the interpolation can make the crossing look like a valley.", "These bands leave out spin–orbit coupling, which our DFT code can't give with the PAW files that we made to hold 4f in the core. It would change the coefficient wherever it splits or moves a band's edge. In VASP's r²SCAN, the bands have a gap of 2.41 eV with it, and a gap of 2.47 eV without.", "The sums count the calculated bands' states within 1.2 eV of the band edges, with BoltzTraP2's limit on the Fermi function's argument (fd._FD_XMAX) set to 60. For the second set, our script finds the mean squared velocity at each energy in bins of 0.005 meV, on up to eight randomly shifted k-meshes.", "BoltzTraP2 interpolated the bands from 1,266 k-points that symmetry leaves distinct, and misses further points near the edges by about 1 meV. The crystal's lattice planes lie up to 8.0 Å apart, so each k-point near a band edge was put on a line of 16 across the zone, at right angles to those planes. As a check, the sums were repeated with lines of half as many, and with a Fourier series that is smoother from one line to the next, each time with other random shifts. That changes the given tables of Seebeck coefficients and conductivities by 1% or less, with a coefficient's size taken as at least 86 μV/K and at most 500."]}, "run_times": {"this_property": ["Our DFT code, r²SCAN single point, 2 runs (4 atoms): 7 s (100 k-points) and 10 s (392 k-points) on 4 vCPUs (Intel Xeon).", "Our DFT code, r²SCAN single point with band energies, 6 runs (4 atoms, 100 k-points): from 3 s (bands at 8 k-points) to 11 s (bands at 132 k-points) on 4 vCPUs, summing to 38 s.", "Gaussian-process model of a hybrid's correction to the bands, 3 runs: 1 to 2 s each on 4 vCPUs (Intel Xeon), summing to 4 s.", "Our DFT code, HSE06 single point with band energies, 2 runs (4 atoms, 49 k-points, light settings): 65 s (bands at 20 k-points) and 77 s (bands at 28 k-points) on 16 vCPUs (AMD EPYC).", "Our DFT code, r²SCAN single point with band energies, 5 runs (4 atoms, 100 k-points, bands at 201 k-points): 22 to 24 s each on 16 vCPUs (Intel Xeon), summing to 1.9 min.", "BoltzTraP2, band interpolation and Boltzmann transport, 3 runs (4 atoms, 4 bands): from 16 s (642 irreducible k-points) to 23 s (1,266 irreducible k-points) on 4 vCPUs (AMD EPYC), summing to 57 s.", "BoltzTraP2, band interpolation and search for valleys (4 atoms, 4 bands, 267 irreducible k-points): 5 s on 4 vCPUs (AMD EPYC).", "Together these used 77 vCPU-minutes."]}}